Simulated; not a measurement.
{"formula": "SrCrIrO6", "space_group": "P312", "property": "magnetic ground state among collinear orders", "method": {"name": "r²SCAN", "program": "dft", "known_error": "On insulators without a U in our tests, it told rightly whether a magnet has a net moment or is an antiferromagnet in 124 of 135, missed measured ordered moments by 0.4 μB on average, and gave an order to 9 of 22 that really have none. Its competing phases and elements may have used any of our builds. Put on one zero, their energies agreed within 0.13 meV per atom in nine of ten, but about one magnetic run in fifty ended in another state."}, "notes": ["The moments are spins alone, and a site's is that within a sphere whose radius is about 0.4 of its atom's shortest bond. That holds only a third to three quarters of a 4d or 5d ion's spin.", "The values with spin–orbit coupling rest on a further run, with no atom moved and the spins started along c. All the others leave it out.", "The magnetic orders were compared without spin–orbit coupling, which is strong on Ir, and can change which is lowest."], "caution": "Some of these results are doubtful; see the notes after them.", "values": {"magnetic_order": "antiferromagnetic", "kind_of_order_is_decided_in_this_method": true, "net_moment_μB_per_formula_unit": 0.0, "site_moments_μB": {"Cr": [1.55, -1.55], "Ir": [0.92, -0.92], "O": {"from": -0.25, "to": 0.25}}, "with_spin_orbit": {"sizes_of_spin_moments_μB": {"Cr": 1.55, "Ir": 0.84, "O": {"from": 0.02, "to": 0.24}}}, "without_it_on_the_same_k_points": {"sizes_of_spin_moments_μB": {"Cr": 1.55, "Ir": 0.92, "O": {"from": 0.02, "to": 0.25}}}, "list_of_orders": [{"order": "spins opposed in all of the Cr–Ir pairs at 2.96 Å and all of the Cr–Cr pairs at 5.29 Å", "energy_meV_per_magnetic_atom": -3.8}, {"order": "parallel spins (0.6 μB on Ir)", "energy_meV_per_magnetic_atom": 0}, {"order": "spins opposed in 2/3 of the Cr–Ir pairs at 2.96 Å and all of the Cr–Cr pairs at 5.29 Å", "energy_meV_per_magnetic_atom": 6.3}, {"order": "the ground state's order (spins opposed in 2/3 of the Cr–Ir pairs at 2.96 Å and half of the Cr–Cr pairs at 5.29 Å)", "energy_meV_per_magnetic_atom": 6.6}]}, "structure": {"cell": {"a": 5.106, "c": 5.336}, "sites": [["Sr", "1a", 0, 0, 0], ["Cr", "1d", "1/3", "2/3", 0.5], ["Ir", "1f", "2/3", "1/3", 0.5], ["O", "6l", 0.3767, -0.005, 0.6964]], "relaxed_in": "r²SCAN", "starting_structure": "a calculated one from the Alexandria database"}, "ground_state": {"method": "r²SCAN", "program": "dft", "energy_above_hull_meV_per_atom": 193}, "notes_on_the_results": {"notes": ["By their coarse meshes of k-points, the list's energies can be several meV off.", "Spins are opposed in 2/3 of the Cr–Ir pairs at 2.95 Å.", "This is the lowest state found from 15 collinear starts. The list's distances and energies, per Cr or Ir atom, are from rougher runs with fewer k-points, on the structure relaxed from parallel spins. With the two compared states relaxed and with the full k-points, this state lies 22 meV per Cr or Ir atom below the state that parallel spins led to. The order that is lowest in the list has no final run to set against this one, so the pattern of the opposed spins is in doubt. The list leaves out further states, from +8.1 up.", "In its magnetic order, a distortion strains the crystal by up to 1.3% and shifts atoms by up to 0.05 Å, which is averaged out in the structure that is given. Before that averaging, Cr has 6 O at 1.85 to 1.94 Å; Ir has 6 O at 1.91 to 1.95 Å.", "The ground state's band edges weren't searched for again with spin–orbit coupling, so its gap with that may be too wide.", "Without a U, the gap in r²SCAN of a compound with moments on an open d shell can be several times too narrow."]}}